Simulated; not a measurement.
{"formula": "BaMg5Ga3", "space_group": "Cmcm", "property": "electric field gradients and quadrupole couplings", "method": {"name": "r²SCAN", "program": "dft", "known_error": "In our tests on 74 crystals, 83 quadrupole couplings of various elements lay typically 10% from the measured ones, and within 25% four times in five, though small ones can be far off."}, "notes": ["The gradients are for atoms at rest. Vzz is the tensor's principal value of largest size. A coupling is the size of eQVzz/h, for the isotope's tabulated quadrupole moment Q (Stone, IAEA, INDC(NDS)-0833, 2021). A site's number counts its element's sites in the structure's order."], "caution": "Some of these results are doubtful; see the notes after them.", "structure": {"cell": {"a": 4.437, "b": 14.345, "c": 13.779}, "sites": [["Ba", "4c", 0, 0.1622, 0.25], ["Mg", "4a", 0, 0, 0], ["Mg", "8f", 0, 0.1954, 0.5609], ["Mg", "8f", 0, 0.4417, 0.1447], ["Ga", "4c", 0, 0.8785, 0.25], ["Ga", "8f", 0, 0.3857, 0.5513]], "relaxed_in": "r²SCAN", "starting_structure": "a calculated one from the Alexandria database"}, "values": {"sites": {"Ba": {"Vzz_1e21_V_per_m2": 1.51, "asymmetry": 0.24, "isotope": "137Ba", "quadrupole_coupling_size_MHz": 8.62, "highest_NQR_line_MHz": 4.35}, "Mg1": {"Vzz_1e21_V_per_m2": 1.81, "asymmetry": 0.18, "isotope": "25Mg", "quadrupole_coupling_size_MHz": 8.71, "highest_NQR_line_MHz": 2.6}, "Mg2": {"Vzz_1e21_V_per_m2": -0.62, "asymmetry": 0.94, "isotope": "25Mg", "quadrupole_coupling_size_MHz": 2.99, "highest_NQR_line_MHz": 0.798}, "Mg3": {"Vzz_1e21_V_per_m2": -0.81, "asymmetry": 0.8, "isotope": "25Mg", "quadrupole_coupling_size_MHz": 3.91, "highest_NQR_line_MHz": 1.07}, "Ga1": {"Vzz_1e21_V_per_m2": 2.56, "asymmetry": 0.27, "Vzz_axis": "along b", "isotope": "69Ga", "quadrupole_coupling_size_MHz": 10.6, "highest_NQR_line_MHz": 5.36}, "Ga2": {"Vzz_1e21_V_per_m2": -2.8, "asymmetry": 0.85, "Vzz_axis": "at 64° to its shortest bond (to Mg)", "isotope": "69Ga", "quadrupole_coupling_size_MHz": 11.6, "highest_NQR_line_MHz": 6.45}}}, "ground_state": {"method": "r²SCAN", "program": "dft", "energy_above_hull_meV_per_atom": 24, "magnetic_order": "none"}, "notes_on_the_results": {"notes": ["At Ga1, a coarser mesh of k-points changes the gradient by 7%.", "By Löwdin's projections, Ga1's p orbital along the axis of Vzz holds 1.06 electrons, and the two across it 1.18 each on average; Ga2's p orbital along the axis of Vzz holds 1.22 electrons, and the two across it 1.07 each on average. These counts move charge from anions to cations, so they compare only between sites with like neighbours, and to about 0.03 electron. In our tests an imbalance of under 0.2 electron followed the gradient poorly.", "At Ba, Mg1, Mg2 and Mg3, a coarser mesh of k-points may change the gradient by up to a quarter, or by 0.04 × 10²¹ V/m² where it is small.", "Where the asymmetry is near 1, Vzz's sign and axis say little."]}, "run_times": {"this_property": ["r²SCAN single point with electric field gradients, 2 runs (18 atoms): 18 s (216 k-points) and 29 s (450 k-points) on 16 vCPUs (AMD EPYC).", "r²SCAN single point (18 atoms, 216 k-points): 27 s on 16 vCPUs (AMD EPYC).", "Together these used 20 vCPU-minutes."]}}